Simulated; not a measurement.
{"material": "amorphous Si₃₆B₃₅Y₂₉ oxide", "nominal_atomic_percent": {"B": 13.06, "O": 62.69, "Si": 13.43, "Y": 10.82}, "how_its_cells_were_made": "The learned potential PET-MAD-S 1.6 cooled 6 melts of about 100 atoms (starting temperature 4000 to 4400 K) at 110 to 120 K/ps, with its pressure corrected to DFT's, to 45% of their starting temperature, and then to 300 K in a few ps. VASP, in r²SCAN+rVV10 without spin, then relaxed each glass's atoms and volume at 0 K. Springs kept the hot anions from pairing. So fast a quench leaves more disorder than a real glass has, and the composition may really crystallise or unmix.", "cell": "Number 5 of 6. One cell's values scatter about the glass's.", "atoms_in_the_cell": {"B": 13, "O": 62, "Si": 13, "Y": 11}, "structure": {"method": "A learned potential's quench, last relaxed in r²SCAN+rVV10 by our DFT code.", "cubic_cell_side_angstrom": 11.102, "positions_angstrom": {"B": [[1.94, 5.26, 6.46], [5.18, 9.47, 8.49], [7.3, 2.48, 3.38], [2.98, 1.59, 1.49], [1.34, 10.78, 3.18], [1.32, 0.52, 5.38], [0.64, 1.21, 0.77], [2.96, 7.98, 8.8], [9.09, 6.35, 9.76], [5.73, 4.58, 0.11], [7.83, 3.45, 7.11], [10.98, 4.27, 2.62], [2.83, 3.65, 8.1]], "O": [[10.85, 3.27, 3.6], [6.16, 9.06, 7.7], [0.38, 2.48, 8.88], [3.68, 1.03, 0.49], [8.63, 10.05, 3.29], [10.73, 0.48, 7.78], [0.98, 0.41, 10.85], [7.54, 1.69, 2.27], [6.04, 10.78, 3.8], [10.52, 6.48, 9.48], [6.0, 2.97, 3.57], [8.96, 5.44, 10.87], [8.3, 2.63, 4.26], [1.81, 4.56, 7.66], [4.83, 5.5, 10.74], [8.01, 10.38, 9.93], [6.14, 5.59, 3.71], [10.38, 9.47, 9.85], [2.48, 10.23, 2.68], [8.36, 7.63, 9.95], [7.51, 7.18, 6.63], [6.67, 8.23, 3.48], [9.13, 3.25, 6.86], [1.6, 1.86, 1.53], [9.96, 7.36, 1.34], [3.34, 6.71, 9.03], [6.7, 1.45, 10.28], [1.69, 8.39, 8.94], [8.82, 9.15, 7.82], [1.95, 0.02, 8.26], [5.74, 4.19, 1.4], [6.13, 10.46, 0.73], [9.76, 4.82, 2.22], [7.29, 4.63, 6.49], [1.64, 6.63, 6.44], [3.99, 4.22, 8.56], [8.93, 2.81, 9.74], [10.62, 8.24, 5.86], [5.81, 6.08, 8.27], [0.23, 6.44, 4.21], [1.25, 10.34, 5.68], [7.02, 2.81, 8.0], [2.59, 8.98, 0.31], [3.78, 4.54, 3.21], [7.58, 6.35, 1.76], [3.61, 1.93, 2.64], [5.33, 10.54, 9.36], [10.42, 5.52, 6.47], [6.55, 4.01, 10.29], [1.26, 1.66, 6.14], [1.14, 4.65, 2.31], [10.41, 1.43, 1.03], [1.17, 7.95, 2.13], [3.64, 7.78, 2.63], [1.46, 0.84, 4.0], [2.26, 4.67, 5.3], [0.07, 10.41, 2.92], [8.62, 6.59, 4.09], [3.9, 8.98, 8.51], [8.44, 5.61, 8.59], [2.68, 2.34, 8.09], [7.58, 9.6, 5.56]], "Si": [[9.08, 6.01, 1.26], [6.55, 10.96, 10.41], [8.86, 9.06, 9.46], [5.35, 4.37, 2.97], [7.34, 2.79, 9.61], [4.53, 5.62, 9.14], [0.11, 6.76, 5.81], [7.18, 9.7, 3.96], [1.19, 1.43, 7.84], [7.23, 5.89, 7.54], [7.53, 8.76, 6.88], [7.22, 6.73, 3.3], [2.59, 8.75, 1.92]], "Y": [[0.35, 9.58, 7.49], [9.25, 4.55, 4.86], [5.48, 0.82, 2.15], [2.94, 10.72, 10.08], [2.34, 6.23, 3.39], [10.09, 0.94, 9.79], [10.3, 8.34, 3.38], [10.41, 4.33, 8.44], [0.49, 7.89, 10.89], [2.07, 3.03, 3.79], [9.56, 1.04, 3.01]]}}, "density": {"method": "The volume that VASP's r²SCAN+rVV10 gave after the learned potential's quench.", "known_error": "It was 4% from the measured density (root mean square) in 45 oxide glasses and dense films.", "g_per_cm3": 3.0}, "thermal_conductivity": {"method": "Calculated by the harmonic theory of Allen and Feldman, in r²SCAN+rVV10 without spin, by our plane-wave PAW DFT code. That relaxed the cell's atoms again at its volume, to 0.003 eV/Å, and found its force constants by perturbation theory, at 500 eV and Γ. They were interpolated to 4×4×4 wavevectors, with the long-ranged forces of the Born charges. A mode's diffusivity sums its couplings to the others by the heat flux, and we gave that sum's delta function a Gaussian's standard deviation of 1.5 meV, which is four spacings of the lower half of the modes. The modes have Bose–Einstein statistics, and the structure is frozen at every temperature. Anharmonicity, the long free paths of sound waves, any electrons' heat and a film's interfaces are left out.", "known_error": "It usually reads low, and it failed its check on films. For about 55 bulk oxide glasses at room temperature, it gave a median 0.8 of the measured value, and 0.65 to 1.1 for eight in ten. About a quarter of those were measured as diffusivities, which we multiplied by our own heat capacities. For 19 oxide and nitride films the median was 0.8 too, but that range was 0.5 to 1.6, and it predicted the changes between one laboratory's films no better than assuming none. In–Zn and In–Ga–Zn oxides read 0.45 to 0.75, and no oxide of Hf or Zr could be checked. Other temperatures are nearly unchecked, and the cold values can be much lower still, as Si₃N₄'s was at 100 K.", "at_300_k_w_per_m_k": 0.582, "along_x_y_and_z_at_300_k_w_per_m_k": [0.515, 0.677, 0.553], "by_temperature_w_per_m_k": {"100 K": 0.337, "150 K": 0.436, "200 K": 0.501, "250 K": 0.547, "300 K": 0.582, "400 K": 0.629, "500 K": 0.659, "600 K": 0.68}}, "dielectric_response": {"method": "Perturbation theory in r²SCAN+rVV10 by our DFT code, on a shifted 2×2×2 mesh, with the ions' part from the harmonic modes at Γ. One soft mode can dominate that part in a cell.", "known_error": "These weren't themselves checked against measurements. In 356 oxide cells both constants were a median 2% above those of a method in VASP, whose static constant erred by about 25% against measured oxides. That one was 1.6 to 1.8 times too high for five of nine films with much La or Zr, and only 0.4 to 0.6 of the four highest measured constants, those of Nb₂O₅, SrTa₂O₆, LaLuO₃ and a bismuth borate.", "electronic_dielectric_constant": 2.59, "static_dielectric_constant": 6.62, "mean_born_charges_e": {"B": 2.17, "O": -1.76, "Si": 3.24, "Y": 3.53}}, "run_times": ["r²SCAN+rVV10 relaxation, perturbation theory with a field and Allen–Feldman sums in our DFT code (99 atoms): 429 s on 16 vCPUs (AMD EPYC)."]}